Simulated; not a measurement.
{"solid": "Zr5Al4", "about": "A crystal that was calculated as a possible film or rival in conductors' atomic layer deposition. It may be unstable, or no solid at these temperatures. It was relaxed from a database's structure, with no shaking. No other forms were searched, so this needn't be the lowest or the usual one.", "method": "Plane-wave PAW DFT, with no Hubbard U or spin–orbit coupling. rev-vdW-DF2 made the structures, and the other functionals are single points on those. Each energy had a search for lower electronic states, and is extrapolated to no smearing. optB88-vdW is close kin to rev-vdW-DF2, so their agreement shows little, and RPBE has no dispersion, which leaves layered and molecular crystals strained or unbound. Every functional's thermal terms come from rev-vdW-DF2's harmonic phonons (by phonopy), at a fixed volume, with no electronic, magnetic or configurational entropy. Melting, sublimation and other changes of phase are ignored.", "lab_check": "Against 26 measured enthalpies of formation of silicides and aluminides, the mean absolute error was 0.032 eV an atom (5.9% of the mean size) in rev-vdW-DF2, 0.046 (8.6%) in r²SCAN+rVV10, 0.049 (9.1%) in optB88-vdW and 0.026 (4.8%) in RPBE. In rev-vdW-DF2, 226 differences between them of over 0.1 eV an atom (0.29 on average) were 15% off, and 100% had the right sign. So rev-vdW-DF2 met our pass mark (0.07 eV an atom and 15%, with differences under 50% off and 85% right in sign). Other solids weren't checked.", "formation_in_eV_an_atom": {"from": "solid Zr and solid Al", "static_energy": {"rev-vdW-DF2": -0.426, "r²SCAN+rVV10": -0.468, "optB88-vdW": -0.426, "RPBE": -0.417}, "agreement_on_that": "The methods agree on the sign, and range over 0.05 eV an atom, or 12% of their mean.", "enthalpy_at_298_K": {"rev-vdW-DF2": -0.425, "r²SCAN+rVV10": -0.466, "optB88-vdW": -0.424, "RPBE": -0.415}, "free_energy_at_200_°C": {"rev-vdW-DF2": -0.408, "r²SCAN+rVV10": -0.449, "optB88-vdW": -0.408, "RPBE": -0.399}, "free_energy_at_300_°C": {"rev-vdW-DF2": -0.404, "r²SCAN+rVV10": -0.445, "optB88-vdW": -0.404, "RPBE": -0.395}, "free_energy_at_400_°C": {"rev-vdW-DF2": -0.4, "r²SCAN+rVV10": -0.442, "optB88-vdW": -0.4, "RPBE": -0.391}}, "in_rev-vdW-DF2": {"space_group": "P6_3/mcm (193)", "volume_in_Å³_an_atom": 19.71, "shortest_distances_in_Å": {"Al–Al": 2.881, "Al–Zr": 2.844, "Zr–Zr": 2.881}, "structure": {"cell": {"a_Å": 8.433, "b_Å": 8.433, "c_Å": 5.762, "alpha": 90.0, "beta": 90.0, "gamma": 120.0}, "fractional_positions": "Zr 0.2909 0.2908 0.7500; Zr 0.0000 0.7092 0.7500; Zr 0.0000 0.2908 0.2500; Zr 0.7091 0.0000 0.7500; Zr 0.3333 0.6667 0.5000; Zr 0.7091 0.7092 0.2500; Zr 0.2909 0.0000 0.2500; Zr 0.6667 0.3333 0.5000; Zr 0.6667 0.3333 0.0000; Zr 0.3333 0.6667 0.0000; Al 0.0000 0.6303 0.2500; Al 0.3697 0.3697 0.2500; Al 0.6303 0.0000 0.2500; Al 0.0000 0.0000 0.0000; Al 0.3697 0.0000 0.7500; Al 0.6303 0.6303 0.7500; Al 0.0000 0.0000 0.5000; Al 0.0000 0.3697 0.7500"}, "phonons": {"atoms_in_the_supercell": 36, "highest_in_cm⁻¹_with_no_LO–TO_splitting": 330, "zero_point_energy_in_eV_an_atom": 0.035, "entropy_at_298_K_in_J/K_a_mole_of_formula_units": 278.0}}, "run_times": ["rev-vdW-DF2 relaxation of a crystal (18 atoms): 15 s on 16 vCPUs (AMD EPYC).", "rev-vdW-DF2 single point, with a search for lower electronic states (18 atoms): 43 s on 16 vCPUs (Intel Xeon).", "r²SCAN+rVV10 single point, with a search for lower electronic states (18 atoms): 44 s on 16 vCPUs (AMD EPYC).", "optB88-vdW single point, with a search for lower electronic states (18 atoms): 52 s on 16 vCPUs (Intel Xeon).", "RPBE single point, with a search for lower electronic states (18 atoms): 84 s on 16 vCPUs (Intel Xeon).", "rev-vdW-DF2 forces for phonopy's finite displacements, in the DFT code (36 atoms): 170 s on 16 vCPUs (Intel Xeon)."]}